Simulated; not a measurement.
{"formula": "Cr5SnSe8", "space_group": "Cm", "property": "magnetic ground state among collinear orders", "method": {"name": "r²SCAN", "program": "dft", "known_error": "On metals of V to Ni other than oxides and halides in our tests, it told rightly whether a magnet has a net moment or is an antiferromagnet in 82 of 96, made strong magnets' net moments 14% too large on average, and gave moments to 13 of 22 that have no magnetic order. Its competing phases and elements may have used one too. Put on one zero, their energies agreed within 0.13 meV per atom in nine of ten, but about one magnetic run in fifty ended in another state."}, "notes": ["The moments are spins alone, and a site's is that within a sphere whose radius is about 0.4 of its atom's shortest bond.", "A label such as Cr1 counts that element's sites, in the structure's order.", "The values with spin–orbit coupling rest on a further run, with no atom moved and the spins started along c. All the others leave it out.", "The polarisation is averaged over about 0.1 eV.", "Without a U, r²SCAN can turn an insulating sulfide or selenide with moments into a metal, as r²SCAN did GaV₄S₈ in our tests, though most such metals had no gap in HSE06 either.", "r²SCAN can give a metal moments that are too large, or that the real one lacks, and can choose the wrong order.", "r²SCAN's large moments on Cr made several metals' volumes over 5% too large in our tests."], "caution": "Some of these results are doubtful; see the notes after them.", "values": {"magnetic_order": "ferromagnetic", "kind_of_order_is_decided_in_this_method": true, "net_moment_μB_per_formula_unit": 16.0, "magnetisation_T": 0.61, "site_moments_μB": {"Cr1": 3.13, "Cr2": 3.1, "Cr3": 2.96, "Cr4": 3.06, "Cr5": 3.02, "Sn": 0.08, "Se1": -0.11, "Se2": -0.16, "Se3": -0.13, "Se4": -0.14, "Se5": -0.08, "Se6": -0.12, "Se7": -0.14, "Se8": -0.09}, "spin_polarisation_at_fermi_level_percent": 100, "whole_band_gap_of_the_insulating_spin_eV": 1.24, "with_spin_orbit": {"sizes_of_spin_moments_μB": {"Cr": {"from": 2.96, "to": 3.13}, "Se": 0.12}, "net_spin_moment_μB_per_formula_unit": 16.0}, "without_it_on_the_same_k_points": {"sizes_of_spin_moments_μB": {"Cr": {"from": 2.96, "to": 3.14}, "Se": 0.12}, "net_spin_moment_μB_per_formula_unit": 16.0}, "list_of_orders": [{"order": "parallel spins", "energy_meV_per_magnetic_atom": 0}, {"order": "spins opposed in none of the Cr1–Cr2 pairs at 3.11 Å, none of the Cr4–Cr5 pairs at 3.15 Å, none of the Cr3–Cr5 pairs at 3.55 Å, all of the Cr1–Cr3 pairs at 3.64 Å, none of the Cr2–Cr4 pairs at 3.65 Å, none of the Cr1–Cr5 pairs at 3.94 Å, none of the Cr3–Cr4 pairs at 4.61 Å, all of the Cr2–Cr3 pairs at 4.70 Å and none of the Cr1–Cr2 pairs at 4.80 Å", "energy_meV_per_magnetic_atom": 18.8}, {"order": "spins opposed in none of the Cr1–Cr2 pairs at 3.11 Å, none of the Cr4–Cr5 pairs at 3.15 Å, none of the Cr3–Cr5 pairs at 3.55 Å, none of the Cr1–Cr3 pairs at 3.64 Å, none of the Cr2–Cr4 pairs at 3.65 Å, all of the Cr1–Cr5 pairs at 3.94 Å, none of the Cr3–Cr4 pairs at 4.61 Å, none of the Cr2–Cr3 pairs at 4.70 Å and none of the Cr1–Cr2 pairs at 4.80 Å", "energy_meV_per_magnetic_atom": 19.6}, {"order": "spins opposed in all of the Cr1–Cr2 pairs at 3.11 Å, none of the Cr4–Cr5 pairs at 3.15 Å, none of the Cr3–Cr5 pairs at 3.55 Å, all of the Cr1–Cr3 pairs at 3.64 Å, none of the Cr2–Cr4 pairs at 3.65 Å, none of the Cr1–Cr5 pairs at 3.94 Å, none of the Cr3–Cr4 pairs at 4.61 Å, none of the Cr2–Cr3 pairs at 4.70 Å and all of the Cr1–Cr2 pairs at 4.80 Å", "energy_meV_per_magnetic_atom": 29}]}, "structure": {"cell": {"a": 19.236, "b": 3.659, "c": 9.041, "beta": 104.85}, "sites": [["Cr", "2a", 0, 0, 0], ["Cr", "2a", 0.0482, 0, 0.3552], ["Cr", "2a", 0.34, 0, 0.0272], ["Cr", "2a", 0.639, 0, 0.6993], ["Cr", "2a", 0.6864, 0, 0.0591], ["Sn", "2a", 0.8901, 0, 0.4828], ["Se", "2a", 0.1068, 0, 0.8807], ["Se", "2a", 0.1685, 0, 0.5385], ["Se", "2a", 0.2598, 0, 0.2117], ["Se", "2a", 0.425, 0, 0.8504], ["Se", "2a", 0.5102, 0, 0.5246], ["Se", "2a", 0.5802, 0, 0.1856], ["Se", "2a", 0.7656, 0, 0.8765], ["Se", "2a", 0.9148, 0, 0.1857]], "relaxed_in": "r²SCAN", "starting_structure": "a calculated one from the Alexandria database"}, "ground_state": {"method": "r²SCAN", "program": "dft", "energy_above_hull_meV_per_atom": 45}, "notes_on_the_results": {"notes": ["By their coarse meshes of k-points, the list's energies can be several meV off.", "This is the lowest state found from 44 collinear starts. The list's distances and energies, per Cr, are from rougher runs with fewer k-points, on the structure relaxed from parallel spins. With the two compared states relaxed and with the full k-points, the best other state lies 14.3 meV per Cr higher. The list leaves out further states, from +21 up.", "It is a half-metal, with its gap in the minority spin."]}}